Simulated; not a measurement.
{"formula": "La2Rh3IrGe4", "space_group": "P-4m2", "property": "Bader charges", "method": {"name": "r²SCAN, with Bader's analysis of the density", "program": "our DFT code", "known_error": "In our tests on over 100 crystals, our DFT code's and VASP's mean charges of an element differed by 0.01 e in the median, and by about 0.3 e at most, in perchlorates, where our DFT code's match a calculation with all the electrons."}, "notes": ["Sites are numbered by element in the order of the structure's list, and are given only where an element's atoms differ by 0.05 e or more.", "A Bader charge is not an oxidation state: in a salt it's usually smaller, and in an alloy it also counts how the atoms share the space.", "Our own script averages the atoms' charges, and gives any maximum of the density on a bond between two like atoms of a non-metal or metalloid to those atoms.", "Electrons between the atoms, as in an electride, count as an atom's unless the density has a maximum there.", "The values leave out spin–orbit coupling."], "caution": "The crystal's structure or ground state is in some doubt; see the notes after the results.", "structure": {"cell": {"a": 4.289, "c": 10.115}, "sites": [["La", "2g", 0, 0.5, 0.2563], ["Rh", "1a", 0, 0, 0], ["Rh", "2g", 0, 0.5, 0.6256], ["Ir", "1b", 0.5, 0.5, 0], ["Ge", "1c", 0.5, 0.5, 0.5], ["Ge", "1d", 0, 0, 0.5], ["Ge", "2g", 0, 0.5, 0.8714]], "relaxed_in": "r²SCAN", "starting_structure": "a calculated one from the Alexandria database"}, "values": {"mean_charges_e": {"La": 1.61, "Rh": -0.84, "Ir": -0.96, "Ge": 0.06}, "charges_of_unlike_sites_e": {"Rh1": -0.55, "Rh2": -0.98, "Ge1": 0.04, "Ge2": 0.03, "Ge3": 0.09}, "mean_basin_volumes_Å3": {"La": 20.6, "Rh": 19.7, "Ir": 21.9, "Ge": 15.9}}, "ground_state": {"method": "r²SCAN", "program": "our DFT code", "energy_above_hull_meV_per_atom": 19, "magnetic_order": "none"}, "notes_on_the_results": {"notes": ["The remaining notes are on the crystal's structure and ground state.", "Another structure of this formula, one from the Materials Project in space group P-4m2 too but with its atoms arranged differently, lies 19 meV per atom below the crystal."]}, "run_times": {"this_property": ["Our DFT code, r²SCAN single point with Bader charges (10 atoms, 486 k-points): 55 s on 4 vCPUs (AMD EPYC)."]}}